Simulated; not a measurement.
{"formula": "YbBO3", "space_group": "R-3c", "property": "electronic permittivity and Born charges", "method": {"name": "HSE06 perturbation theory, with the ions held, on the structure from r²SCAN, in its magnetic order and averaged over that order's domains", "program": "dft", "known_error": "In our tests of HSE06 on 15 magnetic insulators, beside four in which it gave no value or didn't finish, the electronic permittivity was typically 6% from the measured one, and no crystal's mean error was much over 10%, except in two compounds of Eu, whose values were 20 and 51% too high."}, "notes": ["The indices and the reflectance, at normal incidence, hold well below the gap and above the vibrations, and the polarisability is by Clausius and Mossotti's relation. A single permittivity is a mean over directions, and the single index and the reflectance follow from the mean electronic permittivity. The principal indices are listed lowest first, and the birefringence is their spread.", "Tensors have x along a and y in the plane of a and b, and a Born tensor is that of the atom at its site's listed position, with a row for each direction of the field.", "The structure's stability wasn't tested in HSE06.", "The values leave out spin–orbit coupling.", "The remaining notes are on the crystal's structure and ground state.", "The measured crystal that matches it was made under high pressure, and may be only metastable at normal pressure.", "A real form can lie above another if it is made at high pressure or temperature. DFT can also misrank two forms, as r²SCAN puts rutile above anatase, and hcp Co above bcc.", "r²SCAN binds trivalent Yb too weakly, by about 0.6 eV for each Yb atom beyond its usual error, and divalent YbCl₂ by 0.4, in our tests against measurement. It also puts Yb's filled 4f levels too high, which narrows the gap of a compound of divalent Yb or closes it.", "Beside the open 4f shell of trivalent Ce, Eu or Yb, the gap in r²SCAN usually opens at the 4f levels, and was 4 to 8 times too narrow in our tests on five oxides.", "r²SCAN can choose the wrong magnetic order, or give one to a crystal that really has none."], "caution": "Some of these results are doubtful; see the notes after them.", "values": {"electronic_permittivity": 3.14, "refractive_index": 1.77, "principal_refractive_indices": [1.72, 1.798, 1.798], "birefringence": 0.078, "reflectance_below_the_gap": 0.078, "electronic_polarisability_Å3_per_formula_unit": 5.67, "electronic_permittivity_tensor": [[3.23, 0, 0], [0, 3.23, 0], [0, 0, 2.96]], "born_charges_e": [{"site": "Yb", "mean": 3.84, "tensor": [[3.79, 0.09, 0], [-0.09, 3.79, 0], [0, 0, 3.93]]}, {"site": "B", "mean": 2.21, "tensor": [[2.95, 0, 0], [0, 2.95, 0], [0, 0, 0.74]]}, {"site": "O", "mean": -2.02, "tensor": [[-2.69, 0, 0], [0, -1.81, -0.54], [0, -0.52, -1.56]]}]}, "measured": ["Measured on YbBO3 (phase not stated): refractive index 1.822 (at 589 nm, greatest principal value)."], "structure": {"cell": {"a": 4.923, "c": 16.308}, "sites": [["Yb", "6b", 0, 0, 0], ["B", "6a", 0, 0, 0.25], ["O", "18e", 0.2798, 0, 0.25]], "relaxed_in": "r²SCAN", "starting_structure": "a calculated one from the Materials Project"}, "ground_state": {"method": "r²SCAN", "program": "dft", "energy_above_hull_meV_per_atom": 35, "magnetic_order": "antiferromagnetic", "kind_of_order_is_decided_in_this_method": false}, "notes_on_the_results": {"notes": ["Where the gap without exact exchange is narrow or closed, as it is here, HSE06's electronic permittivity can be far off.", "The remaining notes are on the crystal's structure and ground state.", "The crystal lies 35 meV per atom above another structure of this formula, one built by analogy with a form of ErBO₃, in space group C2/c.", "The magnetic order is undecided, since the lowest states are too close to rank with confidence.", "The gap depends on the order: in r²SCAN and on the same k-points, another state, with a net moment of 1.0 μB per formula unit, has a gap that is 0.16 eV narrower.", "In its magnetic order, a distortion strains the crystal by up to 1.0% and shifts atoms by up to 0.02 Å, which is averaged out in the structure that is given."]}, "run_times": {"this_property": ["HSE06 single point (20 atoms, 36 k-points, spin-polarised): 27 min on 16 vCPUs (Intel Xeon).", "HSE06 DFPT permittivity and Born charges with their ground state (20 atoms, 36 k-points, spin-polarised): 24 min on 32 vCPUs (Intel Xeon).", "Together these used 20 vCPU-hours."]}}